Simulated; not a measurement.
{"formula": "Ba2SrO3", "space_group": "Immm", "property": "large polarons", "method": {"name": "r²SCAN, by Fröhlich's model and Feynman's solution of it, from the band masses, the Born charges and the vibrations at Γ", "program": "dft", "known_error": "In our tests on six simple semiconductors and halides, the electrons' coupling lay within 20% of the value that follows from measurements in five (listed by Devreese, arXiv:cond-mat/0004497) and was half of it in CuCl (whose measured phonon we took from memory), and holes, edges of d or f bands and compounds of Pb, Bi or Po weren't tested."}, "notes": ["Masses are in electron masses, at the polar phonons' energy from each band edge, and α is the Fröhlich coupling. The model leaves out short-range forces, which can trap a carrier whatever its α.", "Here k is in the reciprocal vectors of the cell that is given.", "The remaining notes are on the crystal's structure and ground state.", "The gap in r²SCAN is typically 20 to 30% too narrow, by our tests."], "caution": "Some of these results are doubtful; see the notes after them.", "values": {"electron_frohlich_coupling": 2.91, "electron_polaron_binding_meV": 154, "electron_polaron_mass_m_e": 1.0, "hole_frohlich_coupling": 5.16, "hole_polaron_binding_meV": 283, "hole_polaron_mass_m_e": null, "mean_longitudinal_polar_phonon_meV": 51}, "structure": {"cell": {"a": 3.813, "b": 5.417, "c": 11.556}, "sites": [["Ba", "4i", 0, 0, 0.3346], ["Sr", "2a", 0, 0, 0], ["O", "2d", 0.5, 0, 0.5], ["O", "4j", 0.5, 0, 0.154]], "relaxed_in": "r²SCAN", "starting_structure": "a calculated one from the Alexandria database"}, "ground_state": {"method": "r²SCAN", "program": "dft", "energy_above_hull_meV_per_atom": 21, "magnetic_order": "none"}, "notes_on_the_results": {"notes": ["ε∞ is 3.79 and ε₀ is 39.9, and 1/ε∞ − 1/ε₀, as a mean over directions, is 0.238. The longitudinal polar modes that screen most lie at about 53 meV.", "Electrons, at the zone-boundary point k = (0, 0, 1): the conductivity mass is 0.51, and α uses ⟨√m⟩² = 0.55. Summed over the polar modes, α is 2.91, and with a mean phonon of 51 meV the length √(ħ/2mω) is 11.7 Å. The polaron is bound by 154 meV, and its mass is 1.0. By direction and band, the masses run from about 0.37 to 1.3 or more, so one mass stands for them only roughly. Another valley at the zone-boundary point k = (0.5, 0, 0.5), 0.07 eV further from the gap, is left out.", "Holes, at the zone-boundary point k = (0, 0, 1): the conductivity mass is 0.97, and α uses ⟨√m⟩² = 1.7. Summed over the polar modes, α is 5.16, and with a mean phonon of 51 meV the length √(ħ/2mω) is 6.6 Å. The polaron is bound by 283 meV, and its mass is 35. With the band's anisotropy, the coupling is taken to add to the polaron's mass as α = 8.18 would in a round band. By direction and band, the masses run from about 0.36 to 17 or more, so one mass stands for them only roughly. The polaron's mass counts as no value, since at so strong a coupling it rises steeply with any error in α, and the carrier may trap itself."]}, "run_times": {"this_property": ["r²SCAN DFPT Γ-point phonons, permittivity and Born charges with their ground state (6 atoms, 128 k-points, 128-point k-mesh for the density and further k-points of its own for the field's response): 13 s on 16 vCPUs (AMD EPYC).", "r²SCAN single point with band energies, 4 runs (6 atoms, 72 k-points): from 4 s to 5 s (both of those: bands at 5 k-points) on 4 vCPUs (AMD EPYC), summing to 18 s.", "Together these used 4.7 vCPU-minutes."]}}